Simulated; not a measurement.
{"formula": "MgCd3Se4", "space_group": "P-43m", "property": "point defect", "of": {"defect": "In on Cd's site"}, "method": {"name": "DD-RSH-CAM supercell at one k-point, with the atoms held where r²SCAN+rVV10 left them after a search in PBEsol, and corrected for its size", "program": "VASP 6.6.1, with our DFT code for the band gap and the permittivities, and pydefect 0.10.1 for the correction", "known_error": "Seventeen donors' levels were 0.19 eV from measured ones on average, but the six deeper than 0.1 eV were 0.4 off and the worst 1.7."}, "notes": ["Charges from +1 to −1 were calculated, in a supercell of 48 atoms whose images lie 10.5 Å apart. There, at one mean-value k-point, away from Γ, VASP relaxed nine defect structures with PBEsol, and then, with r²SCAN+rVV10, the best at each charge that the defect held. A relaxation stops, often at its first step in the second functional, once it is predicted to gain under 4 meV more in the first or 8 meV in the second, and that gain is counted. One that runs out of steps may have up to 50 meV left. The size correction (after Kumagai and Oba) uses a static permittivity of 8.8.", "Only the nearest neighbours are listed, so longer bonds may be left out.", "A shallow level's depth isn't the hybrid's own, since the model takes its mass and permittivity from the study in r²SCAN.", "The remaining notes are on the crystal's structure and ground state.", "The gap in r²SCAN+rVV10 is typically 20 to 30% too narrow, by our tests."], "structure": {"cell": {"a": 6.057}, "sites": [["Mg", "1a", 0, 0, 0], ["Cd", "3c", 0, 0.5, 0.5], ["Se", "4e", 0.2446, 0.2446, 0.2446]], "relaxed_in": "r²SCAN+rVV10", "starting_structure": "a calculated one from the Open Quantum Materials Database"}, "values": {"host_band_gap_eV": 2.64, "stable_charges": [1, 0], "transition_levels": [{"charges": "+1/0", "above_valence_band_eV": 2.61, "below_conduction_band_eV": 0.03, "kind": "shallow donor"}]}, "ground_state": {"method": "r²SCAN+rVV10", "program": "our DFT code", "energy_above_hull_meV_per_atom": 8, "magnetic_order": "none"}, "notes_on_the_results": {"notes": ["VASP then ran DD-RSH-CAM on three of the defect's structures and on the perfect cell, with the atoms held. Those are the states that were stable in r²SCAN or might become so, and the hybrid hasn't tested any other charge. The valence-band top is the perfect cell's highest level, moved by r²SCAN's step from its k-point to the true top, and the gap of 2.6 eV is DD-RSH-CAM's by our DFT code. DD-RSH-CAM's share of exact exchange falls from 100% at short range to 17% at long range, which is the inverse of the crystal's electronic permittivity, and is half way between at 0.4 Å.", "As the Fermi level rises through the gap, the defect's charge goes from +1 to 0. (+1/0) is shallow: no deeper state of its electron was found, and a hydrogen-like model with a calculated band mass of 0.15 free-electron masses binds it by roughly 0.025 eV. No negative state was found to be stable in the gap (though the crossing (+1/−1) lies only 0.46 eV inside the conduction band).", "Counting from the valence-band top, the study from r²SCAN+rVV10's energies, in HSE06's gap of 2.0 eV, has (+1/0) shallow, about 0.025 eV from the conduction-band bottom by a hydrogen-like model.", "At a charge of +1, it has 4 Se at 2.59 Å, where Cd had 4 Se at 2.64 Å."]}, "run_times": {"this_property": ["Our DFT code, r²SCAN DFPT permittivity and Born charges with their ground state (8 atoms, 5×5×5 k-mesh, further k-points of its own for the field's response): 21 s on 16 vCPUs (AMD EPYC).", "Our DFT code, RPA@r²SCAN dielectric matrix at one q-point with its ground state (8 atoms, 4 k-points, 927 empty bands, 150 eV screening cutoff): 15 s on 16 vCPUs (AMD EPYC).", "Our DFT code, DD-RSH-CAM single point (8 atoms, 54 k-points): 28 s on 16 vCPUs (AMD EPYC).", "Our DFT code, r²SCAN single point, 2 runs (8 atoms): 5 s (54 k-points) and 8 s (256 k-points) on 4 vCPUs.", "Our DFT code, r²SCAN single point with band energies, 3 runs (8 atoms): from 3 s (54 k-points, bands at 2 k-points) to 10 s (5×5×5 k-mesh, bands at 4 k-points) on 4 vCPUs, summing to 23 s.", "Our DFT code, HSE06 single point (8 atoms, 54 k-points): 14 s on 16 vCPUs (AMD EPYC).", "Our DFT code, r²SCAN DFPT Γ-point phonons, permittivity and Born charges with their ground state (8 atoms, 5×5×5 k-mesh, further k-points of its own for the field's response): 40 s on 16 vCPUs (AMD EPYC).", "pydefect, finite-size charge corrections, 15 runs: 2 to 3 s each on 4 vCPUs (AMD EPYC), summing to 39 s.", "Its runs, timed or not, include those on the perfect crystal, and the semilocal search for the defect's structures."]}}